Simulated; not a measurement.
{"formula": "In2CrTe4", "space_group": "P-3m1", "property": "magnetic ground state among collinear orders", "method": {"name": "r²SCAN+rVV10", "program": "dft", "known_error": "On metals of V to Ni other than oxides and halides in our tests, it told rightly whether a magnet has a net moment or is an antiferromagnet in 82 of 96, made strong magnets' net moments 14% too large on average, and gave moments to 13 of 22 that have no magnetic order. Its competing phases and elements may have used one too. Put on one zero, their energies agreed within 0.13 meV per atom in nine of ten, but about one magnetic run in fifty ended in another state."}, "notes": ["The moments are spins alone, and a site's is that within a sphere whose radius is about 0.4 of its atom's shortest bond.", "A label such as Te1 counts that element's sites, in the structure's order.", "The values with spin–orbit coupling rest on a further run, with no atom moved and the spins started along c. All the others leave it out.", "The polarisation is averaged over about 0.1 eV.", "Moments that are too large can reverse the polarisation's sign, as they do in iron.", "In our tests, without rVV10, r²SCAN made most magnetic metals' net moments too large, a few by over half. A weak moment can be several times too large, and even a large one may not be real."], "caution": "Some of these results are doubtful; see the notes after them.", "values": {"magnetic_order": "ferromagnetic", "kind_of_order_is_decided_in_this_method": false, "net_moment_μB_per_formula_unit": 3.94, "magnetisation_T": 0.2, "site_moments_μB": {"Cr": 3.73, "Te1": -0.11}, "spin_polarisation_at_fermi_level_percent": 67, "with_spin_orbit": {"sizes_of_spin_moments_μB": {"Cr": 3.72}, "net_spin_moment_μB_per_formula_unit": 3.89}, "without_it_on_the_same_k_points": {"sizes_of_spin_moments_μB": {"Cr": 3.72}, "net_spin_moment_μB_per_formula_unit": 3.9}, "list_of_orders": [{"order": "parallel spins", "energy_meV_per_magnetic_atom": 0}, {"order": "spins opposed in none of the Cr–Cr pairs at 4.30 Å, none at 7.45 Å and all at 14.38 Å", "energy_meV_per_magnetic_atom": 1.3}, {"order": "spins opposed in 1/3 of the Cr–Cr pairs at 4.30 Å, 2/3 at 7.45 Å and none at 14.38 Å", "energy_meV_per_magnetic_atom": 64}, {"order": "spins opposed in 2/3 of the Cr–Cr pairs at 4.30 Å, 2/3 at 7.45 Å and none at 14.38 Å", "energy_meV_per_magnetic_atom": 129}]}, "structure": {"cell": {"a": 4.301, "c": 14.388}, "sites": [["In", "2d", "1/3", "2/3", 0.2885], ["Cr", "1a", 0, 0, 0], ["Te", "2d", "1/3", "2/3", 0.096], ["Te", "2d", "1/3", "2/3", 0.6159]], "relaxed_in": "r²SCAN+rVV10", "starting_structure": "a calculated one, made by putting other elements into a structure from the Materials Project or the Crystallography Open Database and relaxing it with the learned potential PET-OMat"}, "ground_state": {"method": "r²SCAN+rVV10", "program": "dft", "energy_above_hull_meV_per_atom": 38}, "notes_on_the_results": {"notes": ["By their coarse meshes of k-points, the list's energies can be several meV off.", "The magnetic order is undecided, since the lowest states are too close to rank with confidence. One of them has opposed spins and no net moment, and the values are for another.", "This is the lowest state found from six collinear starts. The list's distances and energies, per Cr, are from rougher runs with fewer k-points, on the structure relaxed from parallel spins. With the two compared states relaxed and with the full k-points, the best other state lies 0.1 meV per Cr higher. The list leaves out further states, from +131 up.", "It isn't a half-metal: the minority spin has a gap of 0.99 eV, but the Fermi level lies 0.14 eV above it."]}}